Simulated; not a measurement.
{"formula": "NiNb3(PO4)6", "space_group": "P1", "property": "surface energy and band edges", "of": {"face": "(1 1 1)", "terminations": ["O, with O at 0.10 Å and O at 1.14 Å beneath it as cut", "2 O, with O at 1.01 Å beneath it as cut"]}, "method": {"name": "r²SCAN+U (U = 2.4 eV on Ni) on a slab", "program": "dft"}, "notes": ["The cut parts a slightly buckled plane of atoms, and a face that ends in the whole plane can have very different values.", "The cut breaks 3.9 Nb–O (1.93 to 1.96 Å) and 1.3 Ni–O (1.94 Å) bonds per nm², for the two new faces together.", "The slab's two sides differ, so its energy and stress are their means, and any pair of numbers is in the order of the terminations.", "With a U, the d or f electrons at a face may have several states, and no other was sought.", "The slab is bare and stoichiometric. A learned potential (PET-OMat) chose its cut.", "The remaining notes are on the crystal's structure and ground state.", "In our tests on oxides, the gap in r²SCAN with a U missed measured ones by 0.5 eV on average, and was about as often too wide as too narrow.", "r²SCAN+U can choose the wrong magnetic order, or give one to a crystal that really has none.", "With a U, an order of the d orbitals can distort a crystal far more than it really does."], "caution": "Some of these results are doubtful; see the notes after them.", "values": {"mean_surface_energy_J_per_m2": null, "ionisation_energy_eV": null, "electron_affinity_eV": null}, "structure": {"cell": {"a": 8.495, "b": 8.541, "c": 8.846, "alpha": 61.44, "beta": 89.73, "gamma": 60.43}, "sites": [["Ni", "1a", 0, 0, 0], ["Nb", "1a", 0.2113, 0.5693, 0.645], ["Nb", "1a", 0.4933, 0.0089, 0.4874], ["Nb", "1a", 0.7068, 0.5782, 0.1316], ["P", "1a", 0.1033, 0.0702, 0.2999], ["P", "1a", 0.3087, 0.07, 0.8205], ["P", "1a", 0.373, 0.5144, 0.3063], ["P", "1a", 0.6125, 0.5014, 0.8136], ["P", "1a", 0.8243, 0.8029, 0.3036], ["P", "1a", 0.8824, 0.8064, 0.8145], ["O", "1a", 0.0707, 0.669, 0.7883], ["O", "1a", 0.1199, 0.0479, 0.1401], ["O", "1a", 0.1361, 0.8725, 0.4735], ["O", "1a", 0.1486, 0.0383, 0.8392], ["O", "1a", 0.1965, 0.682, 0.1516], ["O", "1a", 0.2575, 0.2845, 0.7946], ["O", "1a", 0.2603, 0.1006, 0.337], ["O", "1a", 0.3512, 0.4968, 0.4858], ["O", "1a", 0.3524, 0.0823, 0.6469], ["O", "1a", 0.4413, 0.2932, 0.3397], ["O", "1a", 0.4446, 0.4808, 0.7864], ["O", "1a", 0.4932, 0.8901, 0.9791], ["O", "1a", 0.5435, 0.5367, 0.2787], ["O", "1a", 0.5571, 0.7171, 0.6418], ["O", "1a", 0.5988, 0.5355, 0.9715], ["O", "1a", 0.6358, 0.9267, 0.3354], ["O", "1a", 0.7238, 0.9265, 0.6409], ["O", "1a", 0.7997, 0.323, 0.8406], ["O", "1a", 0.8134, 0.6493, 0.2657], ["O", "1a", 0.8418, 0.9718, 0.1501], ["O", "1a", 0.8549, 0.6417, 0.9682], ["O", "1a", 0.8743, 0.9679, 0.8453], ["O", "1a", 0.913, 0.2703, 0.2651], ["O", "1a", 0.9825, 0.659, 0.4823]], "relaxed_in": "r²SCAN+U (U = 2.4 eV on Ni)", "starting_structure": "a calculated one from the Materials Project", "slab": {"atoms": 102, "thickness_A": 18.4, "surface_cell": {"a": 8.57, "b": 8.89, "gamma": 91.0}}}, "ground_state": {"method": "r²SCAN+U", "program": "dft", "energy_above_hull_meV_per_atom": 12, "magnetic_order": "ferromagnetic", "kind_of_order_is_decided_in_this_method": false}, "notes_on_the_results": {"notes": ["As cut, the slab seems to have an electric field inside, from a polar cut or from charge that passes between its sides, and it wasn't relaxed. Another termination of this face needn't have one. Such a field tilts a slab's levels, and makes its energy depend on its thickness. So its figures are unreliable, and none is given as a value.", "The remaining notes are on the crystal's structure and ground state.", "The crystal's relaxation began in space group R3 with 34 atoms in the primitive cell, and didn't keep that symmetry.", "The magnetic order is undecided, since the lowest states are too close to rank with confidence. The spins lie 8.5 Å or more apart and hardly couple, so they would be paramagnetic at all but the lowest temperatures."], "on_the_method": {"known_error": "None applies, since it gives no value."}}, "run_times": {"this_property": ["The learned potential PET-OMat, first guess at the structure, which DFT may not use (34 atoms): 32 s on 4 vCPUs (AMD EPYC).", "The learned potential PET-OMat, screening and relaxations of candidate slabs, 6 runs: from 2.2 min (at most 96 atoms, 1 face) to 17 min (at most 200 atoms, 8 faces) on 16 vCPUs, summing to 38 min.", "r²SCAN+U single point, 25 runs (spin-polarised): from 82 s (68 atoms, 9 k-points, cell with vacuum) to 44 min (102 atoms, 49 k-points, cell with vacuum) on 16 vCPUs, summing to 5.4 h.", "r²SCAN+U relaxation in a fixed cell, 15 runs (spin-polarised): from 2.6 min (68 atoms, 25 k-points, cell with vacuum, 5 steps) to 37 min (102 atoms, 25 k-points, cell with vacuum, 12 steps) on 16 vCPUs, summing to 3.3 h.", "r²SCAN+U single point with band energies, 5 runs (spin-polarised): from 44 s (34 atoms, 3×3×3 k-mesh, bands at 1 k-point) to 30 min (102 atoms, 49 k-points, bands at 20 k-points, cell with vacuum) on 16 vCPUs (Intel Xeon), summing to 84 min.", "HSE06 single point with band energies (34 atoms, 3×3×3 k-mesh, bands at 7 k-points, spin-polarised): 5.3 min on 32 vCPUs (Intel Xeon).", "HSE06 single point, unfinished, 2 runs (68 atoms, 9 k-points, spin-polarised, cell with vacuum): 7.7 to 13 h each on 16 vCPUs (Intel Xeon).", "HSE06 single point (68 atoms, 9 k-points, spin-polarised, cell with vacuum): 4.4 h on 32 vCPUs (Intel Xeon).", "Together these used 640 vCPU-hours.", "These runs were for 4 cuts of its faces together."]}}